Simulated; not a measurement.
{"formula": "Hf(AsO4)F", "space_group": "C2/m", "property": "infrared spectrum", "method": {"name": "r²SCAN, from the harmonic vibrations at Γ and the Born charges", "program": "dft", "known_error": "In our tests of r²SCAN on 200 measured infrared and Raman lines of 41 crystals, half of the frequencies were within 1.6% and nine in ten within 7%, soft ones worst, but no intensity was compared with a measurement."}, "notes": ["By symmetry, the optical modes are 13Ag + 8Bg, seen in Raman spectra alone; and 7Au + 11Bu, seen in infrared spectra alone.", "Only a few kinds of bond are examined in naming a mode's motion, so it may also stretch others.", "The lines are at their harmonic, transverse frequencies. Stability away from Γ wasn't calculated. Intensities are areas, averaged over directions and for a mole of the formula as it's written. A relative one has the largest as 100, and is null where symmetry forbids the line. Brackets give the direction of the field that is absorbed. Only the main shares of the kinetic energy are given.", "The values leave out spin–orbit coupling.", "The remaining notes are on the crystal's structure and ground state.", "The gap in r²SCAN is typically 20 to 30% too narrow, by our tests."], "structure": {"cell": {"a": 8.796, "b": 6.658, "c": 6.416, "beta": 107.49}, "sites": [["Hf", "4i", 0.2153, 0, 0.1179], ["As", "4i", 0.3503, 0, 0.7064], ["O", "4i", 0.2308, 0, 0.4533], ["O", "4i", 0.4565, 0, 0.2644], ["O", "8j", 0.1962, 0.3142, 0.1401], ["F", "4i", 0.0239, 0, 0.8335]], "relaxed_in": "r²SCAN", "starting_structure": "a calculated one from the Alexandria database"}, "values": {"infrared_active_lines": 18, "strongest_line_cm-1": 743, "its_intensity_km_per_mol": 1116, "total_intensity_km_per_mol": 5395, "highest_polar_longitudinal_frequency_cm-1": 1056, "lines": [{"frequency_cm-1": 91, "symmetry": "Au (∥ b)", "relative_intensity": 0, "raman_active": false, "kinetic_energy": "O 76%, F 20%", "motion": "turns AsO₄ groups"}, {"frequency_cm-1": 100, "symmetry": "Ag", "relative_intensity": null, "raman_active": true, "kinetic_energy": "Hf 80%"}, {"frequency_cm-1": 109, "symmetry": "Bg", "relative_intensity": null, "raman_active": true, "kinetic_energy": "F 66%, Hf 15%"}, {"frequency_cm-1": 118, "symmetry": "Bg", "relative_intensity": null, "raman_active": true, "kinetic_energy": "Hf 33%, As 30%, O 25%"}, {"frequency_cm-1": 134, "symmetry": "Bg", "relative_intensity": null, "raman_active": true, "kinetic_energy": "O 75%, Hf 17%", "motion": "turns AsO₄ groups"}, {"frequency_cm-1": 164, "symmetry": "Ag", "relative_intensity": null, "raman_active": true, "kinetic_energy": "Hf 71%, As 16%"}, {"frequency_cm-1": 177, "symmetry": "Bu (⊥ b)", "relative_intensity": 28, "raman_active": false, "kinetic_energy": "O 47%, Hf 25%, As 15%"}, {"frequency_cm-1": 179, "symmetry": "Ag", "relative_intensity": null, "raman_active": true, "kinetic_energy": "O 68%, As 17%"}, {"frequency_cm-1": 179, "symmetry": "Au (∥ b)", "relative_intensity": 0, "raman_active": false, "kinetic_energy": "O 60%, F 38%"}, {"frequency_cm-1": 192, "symmetry": "Bg", "relative_intensity": null, "raman_active": true, "kinetic_energy": "O 80%", "motion": "turns AsO₄ groups"}, {"frequency_cm-1": 198, "symmetry": "Au (∥ b)", "relative_intensity": 36, "raman_active": false, "kinetic_energy": "O 40%, Hf 38%, F 16%"}, {"frequency_cm-1": 200, "symmetry": "Bu (⊥ b)", "relative_intensity": 38, "raman_active": false, "kinetic_energy": "Hf 39%, O 30%, F 19%"}, {"frequency_cm-1": 231, "symmetry": "Ag", "relative_intensity": null, "raman_active": true, "kinetic_energy": "As 48%, O 38%", "motion": "shifts AsO₄ groups"}, {"frequency_cm-1": 270, "symmetry": "Bu (⊥ b)", "relative_intensity": 3, "raman_active": false, "kinetic_energy": "O 35%, F 27%, As 22%"}, {"frequency_cm-1": 293, "symmetry": "Au (∥ b)", "relative_intensity": 1, "raman_active": false, "kinetic_energy": "As 44%, O 42%", "motion": "bends AsO₄ groups"}, {"frequency_cm-1": 295, "symmetry": "Ag", "relative_intensity": null, "raman_active": true, "kinetic_energy": "O 53%, As 35%", "motion": "shifts AsO₄ groups"}, {"frequency_cm-1": 295, "symmetry": "Bg", "relative_intensity": null, "raman_active": true, "kinetic_energy": "O 44%, As 33%, Hf 23%"}, {"frequency_cm-1": 310, "symmetry": "Bu (⊥ b)", "relative_intensity": 9, "raman_active": false, "kinetic_energy": "O 78%, As 15%"}, {"frequency_cm-1": 314, "symmetry": "Bg", "relative_intensity": null, "raman_active": true, "kinetic_energy": "O 90%", "motion": "bends AsO₄ groups"}, {"frequency_cm-1": 329, "symmetry": "Bu (⊥ b)", "relative_intensity": 16, "raman_active": false, "kinetic_energy": "O 57%, F 34%"}, {"frequency_cm-1": 329, "symmetry": "Ag", "relative_intensity": null, "raman_active": true, "kinetic_energy": "F 54%, O 38%", "motion": "stretches Hf–F"}, {"frequency_cm-1": 333, "symmetry": "Au (∥ b)", "relative_intensity": 14, "raman_active": false, "kinetic_energy": "O 98%", "motion": "turns AsO₄ groups"}, {"frequency_cm-1": 376, "symmetry": "Au (∥ b)", "relative_intensity": 5, "raman_active": false, "kinetic_energy": "O 79%", "motion": "bends AsO₄ groups"}, {"frequency_cm-1": 408, "symmetry": "Bu (⊥ b)", "relative_intensity": 23, "raman_active": false, "kinetic_energy": "O 43%, As 32%, F 24%", "motion": "bends AsO₄ groups"}, {"frequency_cm-1": 412, "symmetry": "Ag", "relative_intensity": null, "raman_active": true, "kinetic_energy": "O 76%", "motion": "bends AsO₄ groups"}, {"frequency_cm-1": 414, "symmetry": "Bg", "relative_intensity": null, "raman_active": true, "kinetic_energy": "O 83%", "motion": "bends AsO₄ groups"}, {"frequency_cm-1": 428, "symmetry": "Ag", "relative_intensity": null, "raman_active": true, "kinetic_energy": "O 56%, F 24%, As 19%", "motion": "bends AsO₄ groups"}, {"frequency_cm-1": 435, "symmetry": "Bu (⊥ b)", "relative_intensity": 5, "raman_active": false, "kinetic_energy": "F 53%, O 38%", "motion": "stretches Hf–F"}, {"frequency_cm-1": 506, "symmetry": "Ag", "relative_intensity": null, "raman_active": true, "kinetic_energy": "F 93%", "motion": "stretches Hf–F"}, {"frequency_cm-1": 511, "symmetry": "Bu (⊥ b)", "relative_intensity": 35, "raman_active": false, "kinetic_energy": "O 63%, As 20%, F 16%", "motion": "bends AsO₄ groups"}, {"frequency_cm-1": 516, "symmetry": "Ag", "relative_intensity": null, "raman_active": true, "kinetic_energy": "O 77%, As 17%", "motion": "bends AsO₄ groups"}, {"frequency_cm-1": 743, "symmetry": "Au (∥ b)", "relative_intensity": 100, "raman_active": false, "kinetic_energy": "O 86%", "motion": "stretches As–O antisymmetrically"}, {"frequency_cm-1": 818, "symmetry": "Bg", "relative_intensity": null, "raman_active": true, "kinetic_energy": "O 89%", "motion": "stretches As–O antisymmetrically"}, {"frequency_cm-1": 859, "symmetry": "Bu (⊥ b)", "relative_intensity": 65, "raman_active": false, "kinetic_energy": "O 88%", "motion": "stretches As–O antisymmetrically"}, {"frequency_cm-1": 897, "symmetry": "Ag", "relative_intensity": null, "raman_active": true, "kinetic_energy": "O 88%", "motion": "stretches As–O antisymmetrically"}, {"frequency_cm-1": 911, "symmetry": "Ag", "relative_intensity": null, "raman_active": true, "kinetic_energy": "O 82%, As 18%", "motion": "stretches As–O antisymmetrically"}, {"frequency_cm-1": 934, "symmetry": "Bu (⊥ b)", "relative_intensity": 39, "raman_active": false, "kinetic_energy": "O 93%", "motion": "stretches As–O"}, {"frequency_cm-1": 965, "symmetry": "Ag", "relative_intensity": null, "raman_active": true, "kinetic_energy": "O 99%", "motion": "stretches As–O symmetrically"}, {"frequency_cm-1": 970, "symmetry": "Bu (⊥ b)", "relative_intensity": 66, "raman_active": false, "kinetic_energy": "O 88%", "motion": "stretches As–O"}]}, "ground_state": {"method": "r²SCAN", "program": "dft", "energy_above_hull_meV_per_atom": 0, "magnetic_order": "none"}, "notes_on_the_results": {"notes": ["The Born charges, as means over directions and each element's atoms, are 5.45 for Hf, 4.03 for As, −2.03 for O and −1.35 for F. A line's dipole needn't follow from the mean Born charges, since their principal values run from −3.78 to −0.99 for O and from −2.40 to −0.77 for F."]}, "run_times": {"this_property": ["r²SCAN DFPT Γ-point phonons, permittivity and Born charges with their ground state (14 atoms, 48 k-points, further k-points of its own for the field's response): 20 s on 16 vCPUs (Intel Xeon)."]}}